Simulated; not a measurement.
{"formula": "FeHCl4", "space_group": "P2_1/m", "property": "Bader charges", "method": {"name": "r²SCAN+U+rVV10 (U = 2.5 eV on Fe), with Bader's analysis of the density", "program": "our DFT code", "known_error": "In our tests on over 100 crystals, our DFT code's and VASP's mean charges of an element differed by 0.01 e in the median, and by about 0.3 e at most, in perchlorates, where our DFT code's match a calculation with all the electrons."}, "notes": ["Sites are numbered by element in the order of the structure's list, and are given only where an element's atoms differ by 0.05 e or more.", "A Bader charge is not an oxidation state: in a salt it's usually smaller, and in an alloy it also counts how the atoms share the space.", "Our own script averages the atoms' charges, and gives any maximum of the density on a bond between two like atoms of a non-metal or metalloid to those atoms.", "The remaining notes are on the crystal's structure and ground state.", "In our tests on five chlorides and bromides, the gap in r²SCAN with a U was up to 1.5 eV too narrow.", "r²SCAN+U+rVV10 can choose the wrong magnetic order, or give one to a crystal that really has none."], "caution": "The crystal's structure or ground state is in some doubt; see the notes after the results.", "values": {"mean_charges_e": {"Fe": 1.59, "H": 0.34, "Cl": -0.48}, "charges_of_unlike_sites_e": {"Cl1": -0.34, "Cl2": -0.56, "Cl3": -0.51}, "mean_basin_volumes_Å3": {"Fe": 11.1, "H": 4.3, "Cl": 32.2}}, "structure": {"cell": {"a": 3.697, "b": 9.493, "c": 8.747, "beta": 100.32}, "sites": [["Fe", "2e", -0.0268, 0.25, 0.4329], ["H", "2e", 0.0151, 0.25, 1.043], ["Cl", "2e", 0.2564, 0.25, 0.9536], ["Cl", "2e", 0.5411, 0.25, 0.5927], ["Cl", "4f", -0.0843, 0.064, 0.2911]], "relaxed_in": "r²SCAN+U+rVV10 (U = 2.5 eV on Fe)", "starting_structure": "a calculated one from the Alexandria database"}, "ground_state": {"method": "r²SCAN+U+rVV10", "program": "our DFT code", "energy_above_hull_meV_per_atom": 83, "magnetic_order": "antiferromagnetic"}, "notes_on_the_results": {"notes": ["The basins leave out 4% of the cell, where the density is under 0.001 electrons per bohr³.", "The remaining notes are on the crystal's structure and ground state.", "The crystal's relaxation moved far from the starting structure."]}, "run_times": {"this_property": ["Our DFT code, r²SCAN+U+rVV10 single point with Bader charges (24 atoms, 72 k-points, spin-polarised): 77 s on 16 vCPUs (Intel Xeon)."]}}